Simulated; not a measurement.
{"series": "Adsorption of ammonia and the methylamines on bare α-Al₂O₃(0001), beyond DFT", "what_changes": "the number of methyl groups", "about": "These values are gathered from the members' own records, and the series may have further members that aren't given here. A pair of members is compared in the methods that have both. The methods disagree on it if two put it in opposite orders, each by more than any stated margin, and it's otherwise too close to tell if one is within that margin. Signs are counted likewise. A percentage is null where the mean size is within the margin. Agreement between methods doesn't show that they're right.", "quantities": [{"quantity": "adsorption energy, in eV", "methods_and_checks": ["Plane-wave PAW DFT, with one adsorbate in a periodic slab's cell. A learned potential proposed the poses, r²SCAN+rVV10 relaxed the best, and the other functionals took its lowest structure, which they relaxed again on metals and left as it was elsewhere, so another form may be lower in them. Each value is for the lowest structure found in which the adsorbate stays whole, counted from the clean slab and the free adsorbate, and is negative for binding. A member that reacted in every start, or in effect in its lowest structure, is missing. Reactions weren't searched for and no barrier was calculated, so a member with no remark on a lower product may be only metastable too. Members can also differ in their cell, as each one's coverage shows, and unlike surfaces in their slab's thickness and in how fully they're ended. The methods beyond DFT are single points on r²SCAN+rVV10's structures. The RPA takes the whole slab and PBEsol's orbitals, and rSE adds renormalised single excitations. A CCSD(T)-corrected value is RPA+rSE's on the slab, or failing that r²SCAN+rVV10's, plus CCSD(T)'s difference from it on a capped cluster."], "members": [{"member": "NH3", "note": "0.7 per nm²; N bonded to the surface's Al at 1.97 Å; in RPA+rSE its class passed our check against measurements", "RPA+rSE": -1.77, "RPA": -1.71, "r²SCAN+rVV10": -1.83, "rev-vdW-DF2": -1.68, "RPBE-D3": -1.58, "HSE06-D3": -1.84, "ωB97M-V": -1.78}, {"member": "MeNH2", "note": "0.7 per nm²; N bonded to the surface's Al at 1.96 Å; in RPA+rSE its class passed our check against measurements", "RPA+rSE": -2.0, "RPA": -1.92, "r²SCAN+rVV10": -2.05, "rev-vdW-DF2": -1.89, "RPBE-D3": -1.81, "HSE06-D3": -2.08, "ωB97M-V": -2.02}, {"member": "HNMe2", "note": "0.7 per nm²; N bonded to the surface's Al at 1.96 Å; in RPA+rSE its class passed our check against measurements", "RPA+rSE": -2.17, "RPA": -2.06, "r²SCAN+rVV10": -2.2, "rev-vdW-DF2": -2.02, "RPBE-D3": -1.97, "HSE06-D3": -2.25, "ωB97M-V": -2.2}], "agreement": {"margin": 0.05, "all methods": {"on_each_member's_sign": {"agree": 3, "disagree": 0}, "on_each_pair's_order": {"agree": 3, "disagree": 0}}, "RPA against RPA+rSE": {"on_each_member's_sign": {"agree": 3, "disagree": 0}, "on_each_pair's_order": {"agree": 3, "disagree": 0}, "mean_difference": 0.0833, "mean_absolute_difference_as_percent_of_the_mean_size": 4.2, "mean_absolute_difference_in_changes_between_members_as_percent_of_their_mean_size": 12.5}, "r²SCAN+rVV10 against RPA+rSE": {"on_each_member's_sign": {"agree": 3, "disagree": 0}, "on_each_pair's_order": {"agree": 3, "disagree": 0}, "mean_difference": -0.0467, "mean_absolute_difference_as_percent_of_the_mean_size": 2.4, "mean_absolute_difference_in_changes_between_members_as_percent_of_their_mean_size": 7.5}, "rev-vdW-DF2 against RPA+rSE": {"on_each_member's_sign": {"agree": 3, "disagree": 0}, "on_each_pair's_order": {"agree": 3, "disagree": 0}, "mean_difference": 0.117, "mean_absolute_difference_as_percent_of_the_mean_size": 5.9, "mean_absolute_difference_in_changes_between_members_as_percent_of_their_mean_size": 15.0}, "RPBE-D3 against RPA+rSE": {"on_each_member's_sign": {"agree": 3, "disagree": 0}, "on_each_pair's_order": {"agree": 3, "disagree": 0}, "mean_difference": 0.193, "mean_absolute_difference_as_percent_of_the_mean_size": 9.8, "mean_absolute_difference_in_changes_between_members_as_percent_of_their_mean_size": 2.5}, "HSE06-D3 against RPA+rSE": {"on_each_member's_sign": {"agree": 3, "disagree": 0}, "on_each_pair's_order": {"agree": 3, "disagree": 0}, "mean_difference": -0.0767, "mean_absolute_difference_as_percent_of_the_mean_size": 3.9, "mean_absolute_difference_in_changes_between_members_as_percent_of_their_mean_size": 2.5}, "ωB97M-V against RPA+rSE": {"on_each_member's_sign": {"agree": 3, "disagree": 0}, "on_each_pair's_order": {"agree": 3, "disagree": 0}, "mean_difference": -0.02, "mean_absolute_difference_as_percent_of_the_mean_size": 1.0, "mean_absolute_difference_in_changes_between_members_as_percent_of_their_mean_size": 5.0}}}]}